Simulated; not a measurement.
{"formula": "C7H7Br", "space_group": "P2_1", "property": "spin–orbit splittings at the band edges", "method": {"name": "r²SCAN with spin–orbit coupling", "program": "dft", "known_error": "In our tests on 11 semiconductors with no atom heavier than tellurium, r²SCAN's split-off energies were typically 5% under the measured ones (in Carrier and Wei, arXiv:cond-mat/0403409), while its gaps are usually too narrow, and its spin splittings have had only one test against measurement (Sakano et al., arXiv:1205.3005)."}, "notes": ["The bands, and so the gap, were made self-consistent with spin–orbit coupling, with no atom moved.", "Coordinates of k are in the reciprocal axes of the conventional cell.", "The remaining notes are on the crystal's structure and ground state.", "In a crystal of molecules, the gap in r²SCAN+rVV10 was typically 35 to 45% narrower than by G₀W₀ in our tests."], "structure": {"cell": {"a": 4.42, "b": 7.616, "c": 9.304, "beta": 95.1}, "sites": [["C", "2a", -0.0018, 0, 0.1764], ["C", "2a", 0.0285, 0.4705, 0.6778], ["C", "2a", 0.1369, 0.0729, 0.4254], ["C", "2a", 0.1891, 0.1313, 0.1336], ["C", "2a", 0.33, 0.2029, 0.3828], ["C", "2a", 0.3571, 0.2334, 0.2365], ["C", "2a", 0.4381, 0.8727, 0.8092], ["H", "2a", 0.113, 0.0521, 0.5392], ["H", "2a", 0.1334, 0.422, 0.9041], ["H", "2a", 0.1806, 0.3694, 0.6455], ["H", "2a", 0.2086, 0.1545, 0.0198], ["H", "2a", 0.2262, 0.883, 0.7409], ["H", "2a", 0.3939, 0.8631, 0.9221], ["H", "2a", 0.4628, 0.2813, 0.463], ["Br", "2a", 0.37, 0.6095, 0.2083]], "relaxed_in": "r²SCAN+rVV10", "starting_structure": "a measured one from the Crystallography Open Database"}, "values": {"r²SCAN_gap_without_the_coupling_eV": 3.61, "r²SCAN_gap_with_the_coupling_eV": 3.61, "valence_top_at": "zone-boundary point k = (0.5, 0.5, 0)", "conduction_bottom_at": "zone-boundary point k = (0, 0, 0.5)", "valence_spin_splitting_meV": 0, "conduction_spin_splitting_meV": 0, "conduction_spin_splitting_coefficient_α_eV_Å": "under 0.05"}, "ground_state": {"method": "r²SCAN+rVV10", "program": "dft", "energy_above_hull_meV_per_atom": 122, "magnetic_order": "none"}, "notes_on_the_results": {"notes": ["Without the coupling, neither edge is a threefold level that lies clear of the other bands, so no split-off energy is given.", "Spins at the valence edge: the band's two branches lie within 1 meV of each other. At the zone-boundary point k = (0.5, 0.5, 0) the level is fourfold, or nearly, so no one linear coefficient describes it. In the directions that were tried, a step of 0.004 Å⁻¹ parts the two levels nearest the gap as an α of up to 0.06 eV Å would, which doesn't count.", "Spins at the conduction edge: the band's two branches lie within 1 meV of each other. Near the zone-boundary point k = (0, 0, 0.5) they have no splitting that is linear in k, or one with a coefficient under 0.05 eV Å. The fit gives about 0.026, which is too small to be resolved here.", "The remaining notes are on the crystal's structure and ground state.", "Its volume ends 7% smaller than in the measured structure from which it began. The calculation leaves out thermal and zero-point expansion."]}, "run_times": {"this_property": ["r²SCAN single point (30 atoms, 45 k-points): 14 s on 4 vCPUs (AMD EPYC).", "r²SCAN single point (30 atoms, 126 k-points): 11 s on 16 vCPUs (AMD EPYC).", "r²SCAN single point with band energies, 2 runs (30 atoms, 45 k-points): 10 s (bands at 35 k-points) and 11 s (bands at 87 k-points) on 16 vCPUs (AMD EPYC).", "r²SCAN+SOC single point with band energies (30 atoms, 45 k-points, with a search for the band edges over many further k-points): 44 s on 16 vCPUs (AMD EPYC).", "Together these used 21 vCPU-minutes."]}}